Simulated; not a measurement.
{"formula": "GaAl3O6", "space_group": "P-1", "property": "large polarons", "method": {"name": "r²SCAN, by Fröhlich's model and Feynman's solution of it, from the band masses, the Born charges and the vibrations at Γ", "program": "dft", "known_error": "In our tests on six simple semiconductors and halides, the electrons' coupling lay within 20% of the value that follows from measurements in five (listed by Devreese, arXiv:cond-mat/0004497) and was half of it in CuCl (whose measured phonon we took from memory), and holes, edges of d or f bands and compounds of Pb, Bi or Po weren't tested."}, "notes": ["Masses are in electron masses, at the polar phonons' energy from each band edge, and α is the Fröhlich coupling. The model leaves out short-range forces, which can trap a carrier whatever its α.", "Here k is in the reciprocal vectors of the cell that is given.", "The remaining notes are on the crystal's structure and ground state.", "The gap in r²SCAN is typically 20 to 30% too narrow, by our tests."], "structure": {"cell": {"a": 5.67, "b": 5.864, "c": 6.13, "alpha": 76.17, "beta": 76.28, "gamma": 89.99}, "sites": [["Ga", "2i", 0.2041, 0.2051, 0.181], ["Al", "2i", 0.2035, 0.7043, 0.1822], ["Al", "2i", 0.3173, 0.0799, 0.6822], ["Al", "2i", 0.3179, 0.579, 0.6813], ["O", "2i", 0.1093, 0.3299, 0.6803], ["O", "2i", 0.1165, 0.8329, 0.6678], ["O", "2i", 0.2577, 0.5078, 0.003], ["O", "2i", 0.2586, 0.9907, 0.0034], ["O", "2i", 0.433, 0.6613, 0.3453], ["O", "2i", 0.4389, 0.1643, 0.3518]], "relaxed_in": "r²SCAN", "starting_structure": "an ordered model of a disordered alloy, made by putting other elements into a structure from the Materials Project or the Crystallography Open Database and relaxing it with the learned potential PET-OMat"}, "values": {"electron_frohlich_coupling": 1.57, "electron_polaron_binding_meV": 146, "electron_polaron_mass_m_e": 0.52, "hole_frohlich_coupling": 4.92, "hole_polaron_binding_meV": 485, "hole_polaron_mass_m_e": null, "mean_longitudinal_polar_phonon_meV": 91}, "ground_state": {"method": "r²SCAN", "program": "dft", "energy_above_hull_meV_per_atom": 12, "magnetic_order": "none"}, "notes_on_the_results": {"notes": ["ε∞ is 3.15 and ε₀ is 8.90, and 1/ε∞ − 1/ε₀, as a mean over directions, is 0.205. The longitudinal polar modes that screen most lie between 48 and 112 meV.", "Electrons, at Γ: the conductivity mass is 0.39, and α uses ⟨√m⟩² = 0.38. Summed over the polar modes, α is 1.57, and with a mean phonon of 91 meV the length √(ħ/2mω) is 10.4 Å. The polaron is bound by 146 meV, and its mass is 0.52.", "Holes, at the zone-boundary point k = (0.5, 0, 0.5): the conductivity mass is 3.7, and α uses ⟨√m⟩² = 3.8. Summed over the polar modes, α is 4.92, and with a mean phonon of 92 meV the length √(ħ/2mω) is 3.3 Å. The polaron is bound by 485 meV, and its mass is 15. So heavy a carrier, with so short a length, may really be a small polaron, which this model doesn't describe. The band is no ellipsoid, and by a rough estimate its warping could change the polaron's mass by over a fifth. So the polaron's mass counts as no value.", "Each band within 0.12 eV of an edge is calculated out to 0.4 Å⁻¹ from it, and interpolated smoothly between the calculated directions. The conductivity mass is from the carriers' mean squared speed in those bands, by Boltzmann's weights. Their kT is set to two fifths of the phonons' energy, so that a parabolic band's current would be carried at that energy.", "For the coupling and the range of masses, a band is taken as a parabola in each direction, which understates α and the polaron's mass where it flattens further out. Where it doesn't reach the phonons' energy, the parabola is fitted where it comes nearest to that, and is rough. In the coupling, a split-off band counts by its Boltzmann factor at 300 K, or is left out if it's over 0.04 eV away and flat in some direction. A polaron's mass is the conductivity mass times the factor that Feynman's whole solution gives for the ellipsoid that best fits its band."]}, "run_times": {"this_property": ["r²SCAN DFPT Γ-point phonons, permittivity and Born charges with their ground state (20 atoms, 48 k-points, 48-point k-mesh for the density and further k-points of its own for the field's response): 4 s on one H100 GPU.", "r²SCAN single point with band energies, 2 runs (20 atoms, 48 k-points, bands at 189 k-points): 9 to 15 s each on 16 vCPUs (AMD EPYC).", "Together these used 6.4 vCPU-minutes and 4 s of an H100."]}}